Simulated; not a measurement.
{"formula": "MnZrSe3", "space_group": "P2_1/m", "property": "dielectric response", "method": {"name": "r²SCAN+rVV10 finite displacements for the vibrations and the Born charges, by forces and Berry phases, and PBEsol+U (U = 3.9 eV on Mn) perturbation theory for the electronic permittivity, at 0 K, in its magnetic order", "program": "dft", "known_error": "In our tests on magnetic insulators, nearly all with a U, PBEsol's electronic permittivity on its own structures was typically 17% above the measured one (17 crystals, whose mean errors ran from 5 to 40%), and in CrN, where it stood in as it does here, both permittivities were about 35% above those of one measured film."}, "notes": ["The indices and the reflectance, at normal incidence, hold well below the gap and above the vibrations, and the polarisability is by Clausius and Mossotti's relation. A single permittivity is a mean over directions, and the single index and the reflectance follow from the mean electronic permittivity. The principal indices are listed lowest first, and the birefringence is their spread.", "Tensors have x along a and y in the plane of a and b, and a Born tensor is that of the atom at its site's listed position, with a row for each direction of the field. An element's sites are numbered in the structure's order.", "The listed frequencies are harmonic, at Γ and transverse, with each degenerate set given once. Stability away from Γ wasn't calculated.", "The remaining notes are on the crystal's structure and ground state.", "A non-collinear magnetic order, of which none was calculated, may be lower.", "Without a U, the gap in r²SCAN+rVV10 of a compound with moments on an open d shell can be several times too narrow.", "r²SCAN+rVV10 can choose the wrong magnetic order, or give one to a crystal that really has none."], "caution": "Some of these results are doubtful; see the notes after them.", "values": {"static_permittivity": 39.8, "electronic_permittivity": 14.8, "ionic_permittivity": 25.0, "refractive_index": 3.85, "principal_refractive_indices": [3.371, 4.02, 4.126], "birefringence": 0.755, "reflectance_below_the_gap": 0.346, "electronic_polarisability_Å3_per_formula_unit": 22.9, "static_permittivity_tensor": [[18.2, 0, 8.2], [0, 59.2, 0], [8.2, 0, 42.2]], "electronic_permittivity_tensor": [[11.6, 0, 1.0], [0, 17.0, 0], [1.0, 0, 15.9]], "born_charges_e": [{"site": "Mn", "mean": 2.59, "tensor": [[2.27, 0, 0.21], [0, 2.78, 0], [-0.15, 0, 2.73]]}, {"site": "Zr", "mean": 6.08, "tensor": [[3.96, 0, 1.41], [0, 7.53, 0], [1.94, 0, 6.76]]}, {"site": "Se1", "mean": -2.68, "tensor": [[-2.93, 0, -1.62], [0, -1.97, 0], [-1.47, 0, -3.14]]}, {"site": "Se2", "mean": -3.18, "tensor": [[-1.98, 0, 0.69], [0, -4.45, 0], [0.63, 0, -3.11]]}, {"site": "Se3", "mean": -2.82, "tensor": [[-1.32, 0, -0.7], [0, -3.88, 0], [-0.95, 0, -3.25]]}], "infrared_active_frequencies_cm-1": [50, 80, 104, 114, 126, 147, 151, 175, 179, 201, 223, 242], "permittivity_that_each_adds": [0.11, 1.64, 11.9, 1.34, 3.71, 1.72, 1.88, 0.35, 0.73, 1.13, 0.33, 0.2], "other_optical_frequencies_cm-1": [58, 59, 78, 90, 110, 115, 128, 153, 153, 161, 174, 187, 195, 212, 260], "highest_polar_longitudinal_frequency_cm-1": 257}, "structure": {"cell": {"a": 6.672, "b": 3.812, "c": 9.355, "beta": 101.24}, "sites": [["Mn", "2e", 0.2052, 0.25, 0.4767], ["Zr", "2e", 0.358, 0.25, 0.8348], ["Se", "2e", -0.0184, 0.25, 0.6782], ["Se", "2e", 0.5347, 0.25, 0.3462], ["Se", "2e", 0.7429, 0.25, -0.007]], "relaxed_in": "r²SCAN+rVV10", "starting_structure": "a calculated one from the Alexandria database"}, "ground_state": {"method": "r²SCAN+rVV10", "program": "dft", "energy_above_hull_meV_per_atom": 39, "magnetic_order": "antiferromagnetic"}, "notes_on_the_results": {"notes": ["Perturbation theory here doesn't take r²SCAN with spin, so the electronic permittivity is PBEsol+U's, on the same structure. HSE06 gave no electronic permittivity. The response to a field didn't converge with the k-points of our usual mesh, and no finer one was run. So PBEsol stood in for HSE06, with a U of 3.9 eV on Mn. In our tests PBEsol+U's value was 8 to 34% above HSE06's in seven magnets, and 81% in one with a narrow gap, so it doesn't compare well with another crystal's in HSE06.", "Of the 25.0 that the ions add to the mean permittivity, 11.9 comes from the vibration at 104 cm⁻¹ (kinetic energy 59% Se and 38% Zr) and 3.71 from that at 126 cm⁻¹ (49% Se, 32% Mn and 19% Zr). The lowest vibration that adds 0.1 or more is at 50 cm⁻¹ (45% Se, 33% Mn and 23% Zr), and adds 0.11. The polar vibrations' mean frequency, weighted by what each adds and taken over inverse squares, is 113 cm⁻¹.", "The lowest optical vibration's kinetic energy is 45% Se, 33% Mn and 23% Zr, and the highest one's 60% Zr and 36% Se.", "With so narrow a gap the electronic permittivity can be far off.", "The structure's symmetry forbids piezoelectricity.", "For comparison, the crystal was relaxed again and calculated wholly in PBEsol, with a U of 3.9 eV on Mn, without dispersion forces. Its volume there is 0.3% smaller. Its gap on the k-mesh is then 0.38 eV. That gives a mean electronic permittivity of 14.67 and a static one of 42.1, with the lowest vibration at 53 cm⁻¹. That relaxation, and any run in PBEsol with phonons or Berry phases, count in this record's times, but not in its values.", "A separate calculation in HSE06, on the structure that is given, and free to go on to a finer k-mesh, gave a mean electronic permittivity of 10.24. HSE06 was usually the nearer to measurement in our tests on magnets, so this record's electronic permittivity and indices may be too high by more than its known error says. But with so narrow a gap HSE06's can be far off too.", "The remaining notes are on the crystal's structure and ground state.", "The crystal's relaxation moved far from the starting structure."]}, "run_times": {"this_property": ["r²SCAN+rVV10 finite-difference Γ-point phonons with their ground state (10 atoms, 168 k-points, spin-polarised): 9.8 min on 16 vCPUs (Intel Xeon).", "r²SCAN+rVV10 single point with Berry-phase polarisation, 21 runs (10 atoms, 240 k-points, spin-polarised): 17 to 74 s each on 16 vCPUs, summing to 16 min.", "HSE06 single point (10 atoms, 36 k-points, spin-polarised): 31 s on 16 vCPUs (AMD EPYC).", "HSE06 DFPT permittivity and Born charges with their ground state (10 atoms, 36 k-points, spin-polarised): 29 min on 32 vCPUs (Intel Xeon).", "PBEsol+U single point, 9 runs (10 atoms, spin-polarised): from 6 s (24 k-points, light settings) to 42 s (168 k-points) on 4 vCPUs, summing to 3.0 min.", "PBEsol+U search for the lowest filling of the orbitals, 3 runs (10 atoms, 12 k-points, spin-polarised, light settings): 6 to 12 s each on 4 vCPUs, summing to 28 s.", "PBEsol+U single point with band energies, 5 runs (10 atoms, 168 k-points, spin-polarised): from 16 s (bands at 29 k-points) to 59 s (bands at 181 k-points) on 16 vCPUs, summing to 2.7 min.", "PBEsol+U single point with band energies (10 atoms, 168 k-points, bands at 11 k-points, spin-polarised): 31 s on 4 vCPUs (AMD EPYC).", "PBEsol+U DFPT permittivity and Born charges with their ground state (10 atoms, 168 k-points, 420-point k-mesh for the density and further k-points of its own for the field's response, spin-polarised): 4.6 min on 32 vCPUs (Intel Xeon).", "PBEsol+U relaxation (10 atoms, 80 k-points, spin-polarised, 6 steps): 39 s on 16 vCPUs (Intel Xeon).", "PBEsol+U DFPT Γ-point phonons, permittivity and Born charges with their ground state (10 atoms, 168 k-points, 648-point k-mesh for the density and further k-points of its own for the field's response, spin-polarised): 4.6 min on 32 vCPUs (Intel Xeon).", "Together these used 28 vCPU-hours."]}}